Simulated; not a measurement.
{"formula": "CsRbY2Se4", "space_group": "P-6m2", "property": "relaxed structure and formation energy", "method": {"name": "r²SCAN+rVV10", "program": "dft"}, "notes": ["A learned potential took the relaxation's first steps, and DFT finished it. No distortion of lower symmetry was looked for, except any that an order of spins or orbitals brings, so the crystal may be unstable against one.", "The hull is built from a list of measured and predicted phases of these elements, in the same method. Most of those were relaxed by a learned potential and then loosely by DFT, which in a few left the potential's cell as it was.", "In our tests the cohesive energies of 22 transition metals missed by 0.4 eV per atom on average, and a compound carries its elements' errors in proportion.", "A label such as Se1 counts that element's sites, in the structure's order.", "Our list of phases has no other structure of this formula, so none was compared.", "The gap in r²SCAN+rVV10 is typically 20 to 30% too narrow, by our tests."], "structure": {"cell": {"a": 4.204, "c": 16.207}, "sites": [["Cs", "1a", 0, 0, 0], ["Rb", "1d", "1/3", "2/3", 0.5], ["Y", "2i", "2/3", "1/3", 0.2564], ["Se", "2g", 0, 0, 0.3526], ["Se", "2h", "1/3", "2/3", 0.1602]], "relaxed_in": "r²SCAN+rVV10", "before_relaxation": {"source": "a calculated one from the Open Quantum Materials Database", "space_group": "P-6m2", "cell": {"a": 4.245, "c": 16.298}, "sites": [["Cs", "1a", 0, 0, 0], ["Rb", "1d", "1/3", "2/3", 0.5], ["Y", "2i", "2/3", "1/3", 0.256], ["Se", "2g", 0, 0, 0.3519], ["Se", "2h", "1/3", "2/3", 0.1603]]}}, "values": {"formation_energy_eV_per_atom": -2.044, "energy_above_hull_meV_per_atom": 0, "cohesive_energy_eV_per_atom": 4.68, "band_gap_eV": 2.26, "gap_is_direct": false, "least_direct_gap_eV": 2.99, "density_g_per_cm3": 4.77, "volume_Å3_per_atom": 31.0, "magnetic_order": "none", "dimensions_of_bonding": 3, "is_polar": false, "nearest_neighbours_Å": {"Y–Se": 2.88, "Rb–Se": 3.4, "Cs–Se": 3.55}, "neighbours": {"Cs": "6 Se at 3.55 Å [distorted CsSe₆ trigonal prism]", "Rb": "6 Se at 3.40 Å [RbSe₆ trigonal prism]", "Y": "6 Se (3 at 2.88 and 3 at 2.89 Å) [YSe₆ octahedron, angles 86 to 94°]", "Se1": "3 Y at 2.89 Å and 3 Rb at 3.40 Å", "Se2": "3 Y at 2.88 Å and 3 Cs at 3.55 Å"}, "lowest_mixture_of_other_formulas": [{"formula": "CsYSe2", "space_group": "R-3m", "share_of_atoms": 0.5, "formation_energy_eV_per_atom": -2.045, "structure_is_by_analogy": true}, {"formula": "RbYSe2", "space_group": "R-3m", "share_of_atoms": 0.5, "formation_energy_eV_per_atom": -2.043, "structure_is_by_analogy": true}], "energy_above_that_mixture_meV_per_atom": 0}, "notes_on_the_results": {"notes": ["Through its 6 Se, Y shares edges with 6 Y. That count leaves out Cs and Rb.", "The formation energy is relative to bcc Cs, bcc Rb, hcp Y (ferromagnetic in r²SCAN+rVV10, unlike the real metal; the moments lower that metal by about 40 meV per Y atom) and trigonal Se.", "The relaxed crystal is itself among the listed phases, one from OQMD.", "No moments survive from a start with parallel spins.", "The band gap is indirect, from A to M. The least direct gap lies at M."], "on_the_method": {"known_error": "On compounds with a large volume per atom in our tests, it missed measured formation enthalpies by 0.06 eV per atom and volumes by 1.7% on average. Its competing phases and elements may have used any of our builds. Put on one zero, their energies agreed within 0.13 meV per atom in nine of ten, but about one magnetic run in fifty ended in another state."}}, "run_times": {"relaxation_and_ground_state": ["The learned potential PET-MAD, first guess at the structure, which DFT may not use (8 atoms): 13 s on 4 vCPUs (AMD EPYC).", "r²SCAN+rVV10 single point, 2 runs (8 atoms): 17 s (243 k-points) and 25 s (72 k-points, spin-polarised) on 4 vCPUs (Intel Xeon).", "r²SCAN+rVV10 relaxation (8 atoms, 72 k-points, 5 steps): 26 s on 4 vCPUs (Intel Xeon).", "r²SCAN+rVV10 single point with band energies, 2 runs (8 atoms, 72 k-points): 20 s (bands at 15 k-points) and 31 s (bands at 48 k-points) on 4 vCPUs (Intel Xeon).", "Together these used 8.8 vCPU-minutes."]}}